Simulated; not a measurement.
{"formula": "AgCd2InSe4", "space_group": "I-42m", "property": "dielectric response", "method": {"name": "r²SCAN perturbation theory for the field, and r²SCAN+rVV10 finite displacements for the vibrations, at 0 K", "program": "dft"}, "notes": ["In our tests on crystals that have gaps under 1.5 eV and no Pb or Bi, the electronic permittivity was up to 40% off.", "The indices and the reflectance, at normal incidence, hold well below the gap and above the vibrations, and the polarisability is by Clausius and Mossotti's relation. A single permittivity is a mean over directions, and the single index and the reflectance follow from the mean electronic permittivity. The principal indices are listed lowest first, and the birefringence is their spread.", "Tensors have x along a and y in the plane of a and b, and a Born tensor is that of the atom at its site's listed position, with a row for each direction of the field.", "The listed frequencies are harmonic, at Γ and transverse, with each degenerate set given once. Stability away from Γ wasn't calculated.", "The static permittivity is for a cell that keeps its shape, so it leaves out any part from a piezoelectric strain.", "The remaining notes are on the crystal's structure and ground state.", "r²SCAN+rVV10 puts Cu's and Ag's filled d levels too high, so such a compound's gap is typically 0.6 to 1.1 eV too narrow, and can close."], "caution": "Some of these results are doubtful; see the notes after them.", "structure": {"cell": {"a": 6.115, "c": 11.978}, "sites": [["Ag", "2a", 0, 0, 0], ["Cd", "4d", 0, 0.5, 0.25], ["In", "2b", 0, 0, 0.5], ["Se", "8i", 0.2468, 0.2468, 0.3769]], "relaxed_in": "r²SCAN+rVV10", "starting_structure": "a calculated one from the Alexandria database"}, "values": {"static_permittivity": 10.5, "electronic_permittivity": 7.33, "ionic_permittivity": 3.13, "refractive_index": 2.71, "principal_refractive_indices": [2.706, 2.706, 2.709], "birefringence": 0.003, "reflectance_below_the_gap": 0.212, "electronic_polarisability_Å3_per_formula_unit": 36.3, "static_permittivity_tensor": [[10.4, 0, 0], [0, 10.4, 0], [0, 0, 10.6]], "electronic_permittivity_tensor": [[7.32, 0, 0], [0, 7.32, 0], [0, 0, 7.34]], "born_charges_e": [{"site": "Ag", "mean": 1.23, "tensor": [[1.28, 0, 0], [0, 1.28, 0], [0, 0, 1.14]]}, {"site": "Cd", "mean": 2.28, "tensor": [[2.27, 0.17, 0], [-0.17, 2.27, 0], [0, 0, 2.29]]}, {"site": "In", "mean": 2.81, "tensor": [[2.74, 0, 0], [0, 2.74, 0], [0, 0, 2.95]]}, {"site": "Se", "mean": -2.15, "tensor": [[-2.14, 0.08, 0.39], [0.08, -2.14, 0.39], [0.31, 0.31, -2.17]]}], "infrared_active_frequencies_cm-1": [30, 47, 60, 119, 132, 158, 170, 179, 209, 209], "permittivity_that_each_adds": [0.01, 0.01, 0.04, 0.23, 0.03, 0.8, 0.74, 0.7, 0.3, 0.25], "other_optical_frequencies_cm-1": [48, 157, 167, 187, 195], "highest_polar_longitudinal_frequency_cm-1": 224}, "ground_state": {"method": "r²SCAN+rVV10", "program": "dft", "energy_above_hull_meV_per_atom": 1, "magnetic_order": "none"}, "notes_on_the_results": {"notes": ["The least direct gap is only 0.64 eV in r²SCAN, whose gaps are usually too narrow, so the electronic permittivity and the figures that follow from it may be too large. In our tests r²SCAN's ε∞ was 7% above measurement in GaAs, but 29% in Cu₂O, whose band edge has d states.", "Of the 3.13 that the ions add to the mean permittivity, 0.80 comes from the vibration at 158 cm⁻¹ (kinetic energy 53% Se and 43% Cd), 0.74 from that at 170 cm⁻¹ (59% Se and 27% Cd) and 0.70 from that at 179 cm⁻¹ (67% Se and 29% Cd). The lowest vibration that adds 0.1 or more is at 119 cm⁻¹ (40% Cd, 37% Ag, 12% Se and 11% In), and adds 0.23. The polar vibrations' mean frequency, weighted by what each adds and taken over inverse squares, is 166 cm⁻¹. That leaves out those under 119 cm⁻¹, which together add only 0.07.", "The lowest optical vibration's kinetic energy is 38% Ag, 32% Cd and 28% Se, and the highest one's 66% Se and 33% In."], "on_the_method": {"known_error": "In our tests against measurements, in r²SCAN, electronic permittivities over 5, in transition metals' compounds, were typically 16% too high (12 crystals), and static ones under 20 in those compounds were 13% off (10, mostly measured at room temperature)."}}, "run_times": {"this_property": ["r²SCAN+rVV10 finite-difference Γ-point phonons with their ground state (8 atoms, 200 k-points): 99 s on 16 vCPUs (AMD EPYC).", "r²SCAN DFPT permittivity and Born charges with their ground state (8 atoms, 200 k-points, further k-points of its own for the field's response): 26 s on 16 vCPUs (AMD EPYC).", "Together these used 33 vCPU-minutes."]}}